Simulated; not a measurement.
{"fragment": "Co(tmeda)(CH3)Cl", "formula": "CoC7H19N2Cl", "abbreviations": {"tmeda": "tetramethylethylenediamine, C6H16N2"}, "face": "Co(0001)", "about": "Part of a network of reactions for the thermal atomic layer deposition of Co on itself. The slab was cut from the crystal at rev-vdW-DF2's lattice (a = 2.478, c = 4.003 Å), and is 6.0 Å thick, with its lowest 50% of atoms held. It's a magnet in rev-vdW-DF2, with up to 1.7 μB on an atom, and the learned potentials that proposed its structures take no spin. In rev-vdW-DF2's tests of this slab with Cl, CO and an adatom, a finer k-mesh than the energies' moved an energy of adsorption by up to 0.02 eV (1.2%), a wider cell (where the site was the same) by 0.01 eV (0.7%), and more held layers by 0.02 eV (0.9%), where the percentages are of those energies' mean size. r²SCAN+rVV10 makes the clean slab a stronger magnet than rev-vdW-DF2 does (1.80 μB an atom against 1.67), and can stand apart on it: counted from CH₄ and H₂, it puts a C atom 0.67 eV higher, against at most 0.13 on the pure metals without spin.", "method": "Plane-wave PAW DFT. rev-vdW-DF2 made the structures and vibrations, from starts that learned potentials proposed, and r²SCAN+rVV10, optB88-vdW and RPBE are single points on those structures. optB88-vdW is close kin to rev-vdW-DF2, so their agreement shows little, and RPBE has no dispersion, so it binds large fragments too weakly. A star marks what is adsorbed. Each fragment is alone in its cell on a clean face, where a film that grows is crowded and rough. Energies are electronic, with no zero-point energy unless they say so. The slab is Co100, with its lowest 50 atoms held, in a cell of 1.33 nm² by 25 Å, with a dipole correction. Its k-mesh is 2×2 shifted for structures and 2×2 shifted for energies, which are extrapolated from a Gaussian smearing of 0.2 eV. Each energy had a search for lower electronic states. rev-vdW-DF2's also tested for a magnet, and the other methods have spin only where it found one. Free molecules and solids were relaxed in rev-vdW-DF2 too, in cells and meshes of their own, and each method has one cutoff for them and the slab. Atoms count as bonded within 1.22 times the sum of their covalent radii plus 0.1 Å, and hollows of different stacking aren't told apart. Wavenumbers are with the slab held still, so by the reduced mass the stretch of a bond to one of its atoms is too low, by up to about half where that atom is much the lighter.", "search": "The learned potential PET-MAD relaxed 112 starts, which were made by docking it at random sites. It then tried 96 changes to the lowest. Another learned potential relaxed 144 more starts. DFT relaxed 5 of the proposed structures. Its state came from none of those searches' starts, but from a second search or a saddle's descent.", "known_errors": ["Against 9 binding energies of H, O and small molecules on Ru, Rh and Ir, derived from measurements, the mean absolute error was 0.33 eV (29% of the mean size) in rev-vdW-DF2, 0.49 (43%) in r²SCAN+rVV10, 0.33 (29%) in optB88-vdW and 0.29 (25%) in RPBE. In rev-vdW-DF2, all of them were too strong. RPBE's error is mostly that of NH₃ and two alkanes, which it binds too weakly or not at all. In rev-vdW-DF2, 7 differences between them of over 0.2 eV (0.61 on average) were 25% off, and 100% had the right sign. So rev-vdW-DF2 missed our pass mark (0.2 eV and 25%, with differences under 50% off and 85% right in sign). Trends between faces are barely tested. No measured case had a halogen, a precursor or a large ligand, or was on Mo or a compound.", "In all 26 whole reactions that were checked against tabulated enthalpies (of metal halides, carbonyls and RuO₄), all four methods put the way from the gaseous precursor to the film too far uphill, by a mean 1.6 to 1.9 eV a molecule (47% to 57% of the mean size). Their spread doesn't show this error, and how it's shared among the steps is unknown.", "A random 75 early fragments were searched again, about three times as hard and from another seed. In rev-vdW-DF2 that found a state over 0.1 eV lower (3% of a mean formation energy) in 6 of them, by at most 0.8 eV. The larger ones among them had had about 50 to 65 starts on PET-MAD, where later ones have 112."], "first_starts_that_became_something_else_on_PET-MAD": {"Co(tmeda)(CH3)* + Cl*": 22, "Co(tmeda)(CH2)Cl* + H*": 19, "Co(tmeda)(CH2)* + Cl* + H*": 16, "Co(tmeda)* + CH3* + Cl*": 15, "others": 15}, "formation_energy_eV": {"reaction": "Co(solid) + 7 CH4(g) + 2 NH3(g) + HCl(g) → Co(tmeda)(CH3)Cl* + 8 H2(g)", "rev-vdW-DF2": 4.36, "r²SCAN+rVV10": 4.34, "optB88-vdW": 4.1, "RPBE": 8.57, "range": "4.47 eV, 84% of their mean size (0.26 eV without RPBE)", "signs": "agree"}, "in_rev-vdW-DF2": {"bonded": "Co to 3 Co; C to 1 Co; Cl to 3 Co", "bonds_to_the_slab_Å": {"Co1–Co(s)": [2.22, 2.44, 2.47], "C2–Co(s)": [2.19], "Cl30–Co(s)": [2.39, 2.54, 2.62]}, "own_bonds_Å": {"Co1–C2": 1.99, "C6–N10": 1.48, "N10–C11": 1.48, "N10–C15": 1.5, "C15–C18": 1.52, "Co1–N21": 2.24, "C18–N21": 1.49, "N21–C22": 1.48, "N21–C26": 1.48, "Co1–Cl30": 2.38}, "bader_charge_e": -0.36, "bader_charges_e": {"Co1": 0.51, "C2": -0.36, "C6": 0.29, "N10": -0.92, "C11": 0.29, "C15": 0.29, "C18": 0.28, "N21": -0.93, "C22": 0.3, "C26": 0.28, "Cl30": -0.57}, "work_function_eV": {"clean": 5.22, "with_it": 3.59}, "d_band_centre_of_the_bonded_atoms_when_clean_eV": -1.39, "moment_of_the_cell_μB": {"clean": 165.6, "with_it": 166.94}, "largest_move_of_a_slab_atom_Å": 0.24, "wavenumbers_cm-1": "53 66 70 79 105 120 123 134 146 153 163 176 185 199 200 221 226 236 270 289 299 315 327 342 351 428 435 442 459 491 516 546 636 764 805 847 958 962 999 1005 1041 1055 1077 1085 1119 1126 1161 1170 1175 1214 1215 1251 1274 1284 1329 1363 1368 1380 1389 1402 1404 1411 1416 1421 1422 1433 1436 1437 1444 1451 1455 2514 2802 2855 2861 2865 2881 2884 2889 2902 2924 2950 2952 2979 2988 2999 3001 3014 3044 3051", "poses_and_their_eV_above_it_on_the_structures_mesh": [["Co to 3 Co; C to 1 Co; Cl to 3 Co", 0.0], ["Co to 1 Co; Cl to 3 Co", 0.89], ["Cl to 3 Co", 1.42], ["Cl to 3 Co", 1.43]], "structure_Å": "Co1 0.00 0.00 1.88; C2 1.43 1.28 2.42; H3 2.02 2.06 1.84; H4 2.19 0.76 3.02; H5 0.78 1.90 3.06; C6 3.65 -4.32 3.10; H7 3.64 -4.27 4.21; H8 2.73 -4.80 2.74; H9 4.50 -4.93 2.78; N10 3.78 -2.96 2.52; C11 5.09 -2.42 2.94; H12 5.90 -3.05 2.53; H13 5.22 -1.40 2.55; H14 5.17 -2.40 4.05; C15 2.75 -2.03 3.06; H16 2.77 -1.13 2.42; H17 3.06 -1.73 4.08; C18 1.34 -2.61 3.11; H19 1.09 -3.09 2.14; H20 1.29 -3.40 3.88; N21 0.25 -1.63 3.40; C22 0.47 -0.97 4.71; H23 1.37 -0.35 4.69; H24 0.57 -1.73 5.51; H25 -0.39 -0.33 4.93; C26 -0.99 -2.42 3.49; H27 -1.20 -2.91 2.53; H28 -0.90 -3.20 4.27; H29 -1.84 -1.77 3.73; Cl30 -2.36 0.26 2.10; Co(s) 0.24 -1.04 -0.07; Co(s) -1.05 1.22 0.04; Co(s) 1.42 1.18 0.24; Co(s) -2.29 -1.00 0.07; Co(s) -3.54 1.19 0.04"}, "doubts": ["Some of these results are doubtful; see the notes after them."], "notes_on_the_results": {"doubts": ["In DFT 1 of its 5 starts didn't stay whole, and the lowest of those became Co(tmeda)* + CH3* + Cl*, so this minimum may be a high and short-lived one, whose energy is no guide to how strongly the face binds it."]}, "run_times": ["a search for a fragment's poses with the learned potential PET-MAD (130 atoms): 1,672 s on 16 vCPUs (Intel Xeon).", "relaxations with a learned potential, and not DFT (130 atoms): 49 s on one shared H100.", "rev-vdW-DF2 relaxation of a slab, 6 runs (100 to 130 atoms): 225 to 4,108 s each on 16 vCPUs (AMD EPYC, Intel Xeon).", "rev-vdW-DF2 single point on a slab, with a search for lower electronic states, 3 runs (100 to 130 atoms): 295 to 685 s each on 16 vCPUs (AMD EPYC, Intel Xeon).", "r²SCAN+rVV10 single point on a slab, with a search for lower electronic states, 2 runs (100 to 130 atoms): 836 to 1,180 s each on 16 vCPUs (Intel Xeon).", "optB88-vdW single point on a slab, with a search for lower electronic states, 2 runs (100 to 130 atoms): 289 to 455 s each on 16 vCPUs (AMD EPYC).", "RPBE single point on a slab, with a search for lower electronic states, 2 runs (100 to 130 atoms): 297 to 373 s each on 16 vCPUs (AMD EPYC).", "rev-vdW-DF2 force constants of an adsorbate by finite differences in the DFT code, 5 runs (130 atoms): 1,872 to 2,928 s each on 16 vCPUs (AMD EPYC)."]}